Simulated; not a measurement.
{"formula": "MgRu2Si", "space_group": "Cmcm", "property": "optical response and colour of a metal", "method": {"name": "r²SCAN", "program": "dft", "known_error": "In our tests on 21 metals, its reflectance near 633 nm missed the measured one by 4 percentage points in the median, but by 19 to 28 in copper, TiN and AuAl₂, and in an earlier test by 38 in VN."}, "notes": ["The spectrum is that of independent particles, without local fields or spin–orbit coupling. The free electrons' damping isn't calculated, but taken as 0.1 eV. The transitions between bands are smeared by 0.1 eV, and their lifetimes, which would smooth peaks and dips, are left out.", "A reflectance is a flat surface's at normal incidence, and the colour is that of its mirror reflection in daylight. They and ε are means over polarisations. The film is free-standing and has that mean ε, and the sunlight is AM1.5G. The sphere is far smaller than the wavelength, and a value for a range is a mean over photon energy.", "The lowest plasmon is taken as the first energy at which ε₁ rises through zero with an ε₂ under 2, or under 5 if that zero is sharp. The strongest peak of energy loss can lie far higher. Over 8 eV ε₁ often grazes zero, so the plasmon can be many eV wide, and another zero could have counted. Its energy hasn't been tested against measurement."], "caution": "The crystal's structure or ground state is in some doubt; see the notes after the results.", "structure": {"cell": {"a": 2.997, "b": 10.78, "c": 7.018}, "sites": [["Mg", "4c", 0, 0.025, 0.25], ["Ru", "8f", 0, 0.3602, 0.0223], ["Si", "4c", 0, 0.7689, 0.25]], "relaxed_in": "r²SCAN", "starting_structure": "a calculated one from the Open Quantum Materials Database"}, "values": {"unscreened_plasma_energy_of_free_electrons_eV": 4.65, "least_unscreened_plasma_energy_over_polarisations_eV": 2.65, "polarisation_of_plasmon_and_onset": "along c", "lowest_plasmon_eV": 22.14, "interband_onset_eV": null, "reflectance_percent": {"450 nm": 54, "550 nm": 58, "633 nm": 60, "650 nm": 60}, "permittivity_at_633_nm": {"ε1": -1.9, "ε2": 22}, "interband_ε2": {"0.5 eV": 46, "0.75 eV": 37, "1 eV": 23, "1.25 eV": 22, "1.5 eV": 23, "2 eV": 21, "3 eV": 9.7, "5 eV": 7.7}, "plasmonic_quality_−ε1/ε2_at_633_nm": 0.09, "colour_CIELAB": {"L*": 81, "a*": 1, "b*": 4, "C*": 4}, "sunlight_absorbed_by_an_opaque_piece_percent": 40, "daylight_through_a_10_nm_film_percent": 23, "width_of_hyperbolic_range_eV": 0.31, "absorption_of_a_small_sphere_in_water_um2_per_um3": {"400 to 700 nm": 18, "700 to 1350 nm": 4.0}, "mean_interband_ε2_from_800_to_2500_nm": 30}, "ground_state": {"method": "r²SCAN", "program": "dft", "energy_above_hull_meV_per_atom": 21, "magnetic_order": "none"}, "notes_on_the_results": {"notes": ["The free electrons' plasma energy is 4.65 eV (4.6 along a, 2.7 along b and 6.1 along c). The plasmon is given for light polarised along c, where the crystal conducts best. That polarisation's ε₁ first rises through zero at 3.73 eV, but with an ε₂ of 7.3 that is too damped to count as a plasmon. The lowest zero that is sharp, or has little loss, is the plasmon at 22.14 eV.", "For light polarised along c, the ε₂ of the transitions between bands is already over 1 at 0.3 eV, the lowest energy that is looked at, so no onset is given. A clear window, in which it stays under 1 just above the plasmon, is looked for only where the plasmon lies under 5 eV.", "At 633 nm, by axis, ε is −3.3 + 23i along a, 7.0 + 28i along b and −9.5 + 14i along c. Depending on the polarisation, it reflects 58% along a, 56% along b and 64% along c, a contrast of 9 points by the unrounded values.", "Between 0.5 and 5 eV, a small sphere of it in water absorbs with its most prominent peak at 3.60 eV, where its cross-section for each volume is 48 μm² per μm³ and ε is −1.9 + 5.5i for the polarisation that absorbs most. The sphere's plasmon needs ε₁ near −3.5 and a small ε₂.", "From 0.92 eV to 1.23 eV the crystal is hyperbolic: ε₁ is negative for one polarisation and positive for another, and in both larger in size than ε₂. The loss matters least at 1.00 eV, where ε is 1.2 + 20i along a, 20 + 17i along b and −47 + 37i along c. Its lower end is set by the positive ε₁, and just beyond it ε is 16 + 16i along b. Its upper end is set by the positive ε₁, and just beyond it ε is 22 + 22i along b.", "The remaining notes are on the crystal's structure and ground state.", "Learned potentials relaxed some other structures of this formula and put them higher, and DFT didn't calculate them, so one may still be lower."]}, "run_times": {"this_property": ["r²SCAN single point with independent-particle optics (8 atoms, 540 k-points, 270-point k-mesh for the optics, 104 bands, k·p interpolation between the k-points): 78 s on 4 vCPUs (AMD EPYC)."]}}